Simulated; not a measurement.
{"formula": "SrRh", "space_group": "Pnma", "property": "altermagnetism and spin splitting", "method": {"name": "r²SCAN", "program": "dft", "known_error": "Its classing of a given order agreed with a second analysis for all 137 antiferromagnets in our tests, so it is as sure as the calculated order and structure."}, "caution": "Some of these results are doubtful; see the notes after them.", "values": {"is_altermagnet": false, "largest_spin_moment_within_a_sphere_μB": 0.28, "best_other_order_less_best_altermagnet_meV_per_magnetic_atom": -2.6}, "structure": {"cell": {"a": 8.5, "b": 4.511, "c": 5.717}, "sites": [["Sr", "4c", 0.1797, 0.25, 0.0913], ["Rh", "4c", 0.0218, 0.25, 0.5698]], "relaxed_in": "r²SCAN", "starting_structure": "a calculated one, made by putting other elements into a structure from the Materials Project or the Crystallography Open Database and relaxing it with the learned potential PET-OMat"}, "ground_state": {"method": "r²SCAN", "program": "dft", "energy_above_hull_meV_per_atom": 2, "magnetic_order": "antiferromagnetic", "kind_of_order_is_decided_in_this_method": false}, "notes_on_the_results": {"notes": ["In the calculated order, spins are parallel out to 4.51 Å, and opposed in half of the Rh–Rh pairs at 4.72 Å and in half at 5.32 Å. The real crystal's pattern can be another.", "It isn't an altermagnet, since a translation takes one spin's atoms to the other's, which makes the two spins' bands the same at every k-point. Of the orders that were searched, the best altermagnet lies within 4 meV per Rh of it, which is too close to rank. That compares the best order of each sort on the structure and k-points of the search's rougher runs, and so leaves out what each gains by relaxing.", "The remaining notes are on the crystal's structure and ground state.", "The magnetic order is undecided, since the lowest states are too close to rank with confidence. DFT often gives a metal weak moments that the real one lacks, so this one's may not be real."]}}